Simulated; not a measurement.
{"material": "amorphous Ti₀.₉Sc₀.₁O₁.₉₅ on monolayer WSe₂", "family": "amorphous insulators on monolayer channels", "design": {"channel": "WSe2", "host": "Ti", "guest": "Sc", "share": 0.1, "nitrogen": 0}, "what": "one cell of amorphous Ti₀.₉Sc₀.₁O₁.₉₅", "formula": "Sc4Ti32O70", "method": "Quenched from the melt with the learned potential PET-MAD, which also gave the vibrations, and relaxed with its cell in r²SCAN (our DFT code). The gap with vibrations is from one snapshot, so its difference from the gap at rest is noisy. A gap is at Γ. It passes over one filled level for every 20 anions, and up to as many empty ones that are spread over fewer than ten atoms. The number of empty levels that are passed over is 0 in r²SCAN, 0 in HSE06, and in dielectric-dependent PBE0 0 at rest and 1 in the snapshot. So those four gaps may not all end on the same level. With no empty level passed over in each, and the same filled ones, the gaps would be 3.36, 4.58, 5.11 and 4.91 eV. Our DFT code is version 0.2.0, and VASP is version 6.6.1, in our patched build r10. PET-MAD gives forces in two ways, as the gradient of its energy and by a quicker direct prediction, which needn't agree with it. This cell was quenched with the gradient, and the glasses in the method's own check against measurements with the direct forces. The optical permittivity is from r²SCAN in VASP.", "check_against_measurements": {"summary": "This method failed its check, against 20 barriers for holes by photoemission on MoS₂ and WS₂ of one or more layers. A change of insulator was 1.31 eV off (root mean square), where 0.5 was allowed and predicting no change gives 1.28. The values were 1.0 eV off, and the worst, one each of TiO₂ and ZnO, 2.5 eV. Three changes of channel on silica were 0.95 eV off, against 0.57. Six conduction edges by internal photoemission were from 0.4 eV too low to 1.4 eV too high. These figures are from before hydrogen was tethered to the anions in the melt. The channel's gap, which the barrier for electrons subtracts, is unchecked, as are the density, the permittivity and the bonds.", "properties": {}}, "caveats": ["By our own rule, a cell is partly crystallised if its cations' strongest Bragg peak is over half a perfect crystal's. Glassy ones have 0.15 to 0.4 of it, and some lie between.", "The hybrid's gaps of these glasses can miss those of real films by about 2 eV either way. Silica's is 9.9 eV against a measured 8.9 (Afanas'ev and Stesmans, 2000)."], "quench_ps": 14.1, "partly_crystallised": false, "density_g_cm3": 3.28, "optical_permittivity_zz": 4.433, "gap_ev": {"r2scan": 3.359, "hse06": 4.578, "dielectric_dependent_pbe0": 5.108, "dielectric_dependent_pbe0_with_vibrations": 4.92}, "cations": {"Sc": {"anions_around": 6.0, "median_bond_angstrom": 2.112}, "Ti": {"anions_around": 5.188, "median_bond_angstrom": 1.913}}, "largest_force_left_ev_angstrom": 0.045, "structure_from_learned_potential": {"lattice_angstrom": [[11.343, 0.0, 0.0], [0.0, 11.343, 0.0], [0.0, 0.0, 11.343]], "sites_fractional": [["O", 0.4706, 0.172, 0.8916], ["Ti", 0.3471, 0.1565, 0.9842], ["O", 0.41, 0.7967, 0.1571], ["O", 0.8392, 0.4132, 0.436], ["Ti", 0.1809, 0.438, 0.9926], ["Ti", 0.3867, 0.184, 0.3107], ["Ti", 0.7918, 0.8214, 0.1903], ["Ti", 0.7279, 0.3959, 0.556], ["Ti", 0.9406, 0.4701, 0.3267], ["Ti", 0.7546, 0.1194, 0.1218], ["O", 0.6549, 0.7054, 0.7873], ["O", 0.1737, 0.8378, 0.0089], ["O", 0.8453, 0.0356, 0.7], ["O", 0.384, 0.1886, 0.4789], ["O", 0.9577, 0.2174, 0.5617], ["O", 0.737, 0.7074, 0.0783], ["O", 0.4094, 0.0025, 0.0204], ["Ti", 0.0721, 0.1464, 0.9178], ["O", 0.8532, 0.8553, 0.8955], ["O", 0.4546, 0.7948, 0.4224], ["O", 0.3117, 0.3359, 0.9891], ["O", 0.218, 0.6994, 0.2025], ["O", 0.6904, 0.8002, 0.4818], ["Ti", 0.5, 0.7939, 0.8016], ["O", 0.4833, 0.9488, 0.7754], ["O", 0.5835, 0.371, 0.517], ["O", 0.7395, 0.3115, 0.7107], ["O", 0.5751, 0.0253, 0.4958], ["O", 0.8425, 0.9568, 0.1248], ["O", 0.491, 0.2063, 0.6689], ["O", 0.3312, 0.5723, 0.6709], ["O", 0.7226, 0.5604, 0.594], ["Ti", 0.2811, 0.7419, 0.0512], ["Ti", 0.1682, 0.8907, 0.556], ["Ti", 0.7433, 0.7483, 0.9175], ["O", 0.2712, 0.7838, 0.6139], ["O", 0.2477, 0.0992, 0.2956], ["O", 0.1023, 0.3904, 0.4368], ["O", 0.0274, 0.8215, 0.4738], ["Ti", 0.8618, 0.1941, 0.6933], ["O", 0.5147, 0.7303, 0.6363], ["Ti", 0.8862, 0.6023, 0.0713], ["O", 0.0781, 0.3025, 0.993], ["O", 0.8664, 0.783, 0.3279], ["O", 0.5908, 0.8467, 0.9363], ["O", 0.8535, 0.5546, 0.224], ["O", 0.3451, 0.347, 0.3075], ["Ti", 0.5679, 0.1973, 0.4917], ["Sc", 0.0585, 0.7617, 0.2997], ["O", 0.5093, 0.4535, 0.119], ["Ti", 0.9338, 0.3422, 0.0666], ["Ti", 0.3736, 0.3737, 0.1445], ["Ti", 0.9287, 0.9164, 0.7573], ["O", 0.7752, 0.1414, 0.2758], ["O", 0.6428, 0.868, 0.2467], ["Ti", 0.5745, 0.9001, 0.4049], ["Ti", 0.3755, 0.6779, 0.5622], ["O", 0.8411, 0.7921, 0.6469], ["Ti", 0.505, 0.9361, 0.1496], ["O", 0.2224, 0.8447, 0.3847], ["O", 0.251, 0.596, 0.9804], ["Ti", 0.3241, 0.1639, 0.6226], ["Ti", 0.3293, 0.7589, 0.3133], ["O", 0.9914, 0.4449, 0.6665], ["O", 0.7959, 0.436, 0.0382], ["O", 0.6255, 0.025, 0.0682], ["Ti", 0.6898, 0.7077, 0.6232], ["Ti", 0.8663, 0.8438, 0.4838], ["O", 0.3209, 0.616, 0.4095], ["O", 0.0043, 0.1474, 0.3394], ["Sc", 0.2142, 0.4859, 0.3366], ["O", 0.096, 0.0872, 0.075], ["O", 0.0635, 0.9229, 0.225], ["Ti", 0.2447, 0.6193, 0.8066], ["Ti", 0.5555, 0.0179, 0.9076], ["O", 0.0109, 0.9995, 0.8831], ["Sc", 0.013, 0.9111, 0.0451], ["Ti", 0.0716, 0.3374, 0.5825], ["Ti", 0.104, 0.0752, 0.2389], ["O", 0.2466, 0.0291, 0.5849], ["O", 0.9572, 0.7429, 0.1182], ["O", 0.168, 0.4693, 0.831], ["O", 0.3944, 0.2066, 0.1407], ["Ti", 0.5952, 0.2474, 0.7885], ["O", 0.6711, 0.1142, 0.8397], ["O", 0.8515, 0.6229, 0.9], ["Ti", 0.6368, 0.3897, 0.0377], ["O", 0.3677, 0.7363, 0.87], ["O", 0.6544, 0.2482, 0.0937], ["O", 0.7381, 0.2101, 0.5146], ["O", 0.5874, 0.3744, 0.8862], ["Sc", 0.9966, 0.5422, 0.8124], ["O", 0.973, 0.3529, 0.2169], ["O", 0.971, 0.2193, 0.8011], ["O", 0.0594, 0.5837, 0.3362], ["O", 0.8765, 0.1927, 0.041], ["O", 0.2257, 0.1375, 0.8756], ["O", 0.4639, 0.0001, 0.2825], ["O", 0.2284, 0.4569, 0.1577], ["Ti", 0.8609, 0.1469, 0.412], ["O", 0.1031, 0.6769, 0.7822], ["O", 0.2132, 0.2745, 0.6382], ["O", 0.0114, 0.506, 0.0121], ["O", 0.0629, 0.9078, 0.6753], ["O", 0.8489, 0.9962, 0.4594], ["O", 0.5489, 0.2081, 0.3386]]}, "structure_after_r2scan": {"lattice_angstrom": [[11.169, -0.011, 0.227], [-0.011, 11.41, -0.375], [0.227, -0.375, 11.266]], "sites_fractional": [["O", 0.4823, 0.1639, 0.8919], ["Ti", 0.3442, 0.1467, 0.9776], ["O", 0.4179, 0.7956, 0.1516], ["O", 0.8385, 0.372, 0.4261], ["Ti", 0.1901, 0.4367, 0.9881], ["Ti", 0.3785, 0.1827, 0.309], ["Ti", 0.8004, 0.8348, 0.2005], ["Ti", 0.7282, 0.3873, 0.5625], ["Ti", 0.9376, 0.4735, 0.3376], ["Ti", 0.7632, 0.1202, 0.1151], ["O", 0.6662, 0.6903, 0.7823], ["O", 0.1843, 0.8343, 0.0054], ["O", 0.8705, 0.006, 0.6659], ["O", 0.3654, 0.2011, 0.4823], ["O", 0.9339, 0.214, 0.5701], ["O", 0.7385, 0.7142, 0.0927], ["O", 0.4186, 0.999, 0.0056], ["Ti", 0.0657, 0.139, 0.9247], ["O", 0.8487, 0.8439, 0.8915], ["O", 0.4642, 0.7979, 0.4108], ["O", 0.3177, 0.3308, 0.9833], ["O", 0.2192, 0.7033, 0.1981], ["O", 0.6935, 0.8202, 0.5016], ["Ti", 0.5111, 0.78, 0.7979], ["O", 0.5147, 0.9343, 0.7663], ["O", 0.5763, 0.3808, 0.5367], ["O", 0.7379, 0.3146, 0.714], ["O", 0.5491, 0.0378, 0.4909], ["O", 0.8532, 0.9643, 0.1297], ["O", 0.4722, 0.2187, 0.676], ["O", 0.3243, 0.5682, 0.6527], ["O", 0.7457, 0.5571, 0.5671], ["Ti", 0.2887, 0.7381, 0.0492], ["Ti", 0.1764, 0.8931, 0.5611], ["Ti", 0.7399, 0.7398, 0.9247], ["O", 0.291, 0.7898, 0.6044], ["O", 0.2376, 0.0976, 0.3158], ["O", 0.0865, 0.3989, 0.4403], ["O", 0.0256, 0.8697, 0.4785], ["Ti", 0.8439, 0.1702, 0.7074], ["O", 0.5273, 0.7117, 0.6291], ["Ti", 0.8815, 0.6039, 0.0848], ["O", 0.0812, 0.3041, 0.9843], ["O", 0.8685, 0.8002, 0.3395], ["O", 0.5875, 0.8321, 0.941], ["O", 0.8509, 0.5563, 0.239], ["O", 0.3307, 0.3469, 0.3082], ["Ti", 0.5469, 0.211, 0.495], ["Sc", 0.0594, 0.7712, 0.3082], ["O", 0.5095, 0.4447, 0.1343], ["Ti", 0.9407, 0.3479, 0.071], ["Ti", 0.3675, 0.3684, 0.1466], ["Ti", 0.9373, 0.8966, 0.7544], ["O", 0.7656, 0.1665, 0.2662], ["O", 0.6456, 0.8878, 0.2516], ["Ti", 0.5861, 0.9041, 0.4149], ["Ti", 0.3844, 0.6722, 0.553], ["O", 0.8542, 0.7823, 0.6435], ["Ti", 0.5115, 0.9362, 0.1359], ["O", 0.2246, 0.8389, 0.3891], ["O", 0.2651, 0.5887, 0.9763], ["Ti", 0.307, 0.1785, 0.6288], ["Ti", 0.337, 0.7548, 0.3087], ["O", 0.9709, 0.4423, 0.6735], ["O", 0.7976, 0.4333, 0.0484], ["O", 0.6419, 0.0173, 0.0503], ["Ti", 0.707, 0.7004, 0.6176], ["Ti", 0.8611, 0.8854, 0.4959], ["O", 0.3278, 0.6151, 0.3969], ["O", 0.9958, 0.1608, 0.3378], ["Sc", 0.2072, 0.487, 0.3403], ["O", 0.1089, 0.0872, 0.0757], ["O", 0.0687, 0.9256, 0.2263], ["Ti", 0.2482, 0.6087, 0.8013], ["Ti", 0.5682, 0.0183, 0.8971], ["O", 0.0063, 0.9917, 0.8898], ["Sc", 0.0244, 0.9064, 0.0471], ["Ti", 0.0484, 0.3348, 0.5794], ["Ti", 0.1025, 0.0789, 0.2431], ["O", 0.2395, 0.0358, 0.5974], ["O", 0.9593, 0.7452, 0.1262], ["O", 0.1713, 0.4618, 0.8268], ["O", 0.3725, 0.2006, 0.1373], ["Ti", 0.591, 0.2536, 0.7849], ["O", 0.6866, 0.1199, 0.81], ["O", 0.8482, 0.6121, 0.9135], ["Ti", 0.6378, 0.3845, 0.0425], ["O", 0.3716, 0.7285, 0.8591], ["O", 0.6551, 0.2396, 0.0748], ["O", 0.7125, 0.2091, 0.5187], ["O", 0.5823, 0.3785, 0.8921], ["Sc", 0.9968, 0.535, 0.8242], ["O", 0.9906, 0.3668, 0.219], ["O", 0.9537, 0.1995, 0.8086], ["O", 0.055, 0.5937, 0.3486], ["O", 0.8938, 0.1914, 0.0432], ["O", 0.2246, 0.1316, 0.8687], ["O", 0.4526, 0.0215, 0.2531], ["O", 0.229, 0.4608, 0.157], ["Ti", 0.8456, 0.1745, 0.4061], ["O", 0.1043, 0.6676, 0.7927], ["O", 0.1862, 0.2801, 0.6431], ["O", 0.0142, 0.5073, 0.0184], ["O", 0.0848, 0.874, 0.696], ["O", 0.8186, 0.0177, 0.4336], ["O", 0.5372, 0.2211, 0.34]]}, "run_times": ["r²SCAN and HSE06 on the channel in our DFT code, 2 runs (3 to 12 atoms): 24 to 45 s each on 16 vCPUs (AMD EPYC, Intel Xeon).", "melt and quench of the film with PET-MAD, 16 runs (136 atoms): 1,655 to 2,268 s each on 4 vCPUs (AMD EPYC).", "relaxation of the sheet on the film with PET-MAD and D3, 16 runs (172 atoms): 374 to 688 s each on 4 vCPUs (AMD EPYC, Intel Xeon).", "r²SCAN+rVV10 relaxation of the stack in our DFT code, 16 runs (172 atoms): 77 to 213 s each on 16 vCPUs (AMD EPYC, Intel Xeon).", "melt, quench and vibrations of the glass with PET-MAD, on its energy's gradient, 6 runs (106 atoms): 3,785 to 3,989 s each on 4 vCPUs (AMD EPYC).", "r²SCAN relaxation of the glass in our DFT code, 6 runs (106 atoms): 157 to 917 s each on 16 vCPUs (AMD EPYC, Intel Xeon).", "levels of the glass in our DFT code, once with HSE06 and twice with dielectric-dependent PBE0, 6 runs (106 atoms): 268 to 999 s each on 16 vCPUs (AMD EPYC, Intel Xeon)."]}